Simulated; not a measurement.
{"formula": "BaSrAs6", "space_group": "Cm", "property": "Bader charges", "method": {"name": "r²SCAN+rVV10, with Bader's analysis of the density", "program": "our DFT code", "known_error": "In our tests on over 100 crystals, our DFT code's and VASP's mean charges of an element differed by 0.01 e in the median, and by about 0.3 e at most, in perchlorates, where our DFT code's match a calculation with all the electrons."}, "notes": ["Sites are numbered by element in the order of the structure's list, and are given only where an element's atoms differ by 0.05 e or more.", "A Bader charge is not an oxidation state: in a salt it's usually smaller, and in an alloy it also counts how the atoms share the space.", "Our own script averages the atoms' charges, and gives any maximum of the density on a bond between two like atoms of a non-metal or metalloid to those atoms.", "Electrons between the atoms, as in an electride, count as an atom's unless the density has a maximum there."], "structure": {"cell": {"a": 9.909, "b": 7.727, "c": 5.959, "beta": 112.95}, "sites": [["Ba", "2a", 0, 0, 0], ["Sr", "2a", 0.3268, 0, 0.6703], ["As", "2a", 0.664, 0, 0.1252], ["As", "2a", 0.6623, 0, 0.5406], ["As", "4b", 0.0244, 0.2366, 0.5279], ["As", "4b", 0.3027, 0.2302, 0.152]], "relaxed_in": "r²SCAN+rVV10", "starting_structure": "a calculated one from the Open Quantum Materials Database"}, "values": {"mean_charges_e": {"Ba": 1.31, "Sr": 1.45, "As": -0.46}, "charges_of_unlike_sites_e": {"As1": -0.17, "As2": -0.15, "As3": -0.62, "As4": -0.61}, "mean_basin_volumes_Å3": {"Ba": 26.3, "Sr": 20.3, "As": 27.3}}, "ground_state": {"method": "r²SCAN+rVV10", "program": "our DFT code", "energy_above_hull_meV_per_atom": 8, "magnetic_order": "none"}, "run_times": {"this_property": ["Our DFT code, r²SCAN+rVV10 single point with Bader charges (8 atoms, 441 k-points): 18 s on 16 vCPUs (AMD EPYC)."]}}